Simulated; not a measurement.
{"formula": "Co3Rh", "space_group": "Pmm2", "property": "plasma frequency and Fermi velocity", "method": {"name": "r²SCAN", "program": "The DFT code and BoltzTraP2 26.3.1", "known_error": "In our tests on 28 metals, its plasma frequencies missed the measured ones by 13% in the median and were mostly too high, most of all in the magnets Fe and FeSn, at 1.7 and 2.6 times the measured."}, "notes": ["BoltzTraP2 interpolated the bands from 1704 irreducible k-points. The sums over the Fermi surface are at 300 K, without spin–orbit coupling. The plasma frequency is Drude's, unscreened. All electrons are taken to have one mean free path λ, which isn't calculated. Correlations that make electrons heavier are left out.", "These are the figures of the magnetic order that is given, and can change much with that order.", "The remaining notes are on the crystal's structure and ground state.", "r²SCAN puts the magnetic metals Cr, Fe and Co too low in energy beside many of their compounds, so one that has been made can seem unstable, most of all where that element is among its competing phases.", "r²SCAN can give a metal moments that are too large, or that the real one lacks, and can choose the wrong order."], "caution": "The crystal's structure or ground state is in some doubt; see the notes after the results.", "structure": {"cell": {"a": 2.685, "b": 4.073, "c": 4.311}, "sites": [["Co", "1a", 0, 0, 0], ["Co", "1b", 0, 0.5, 0.3636], ["Co", "1c", 0.5, 0, 0.4723], ["Rh", "1d", 0.5, 0.5, 0.8586]], "relaxed_in": "r²SCAN", "starting_structure": "a calculated one from the Alexandria database"}, "values": {"plasma_frequency_eV": 5.42, "rms_fermi_velocity_1e5_m_per_s": 4.54, "resistivity_times_mean_free_path_1e-16_ohm_m2": 9.27, "lowest_plasma_frequency_eV": 5.21, "highest_plasma_frequency_eV": 5.75, "resistivity_times_mean_free_path_along_best_axis_1e-16_ohm_m2": 7.48, "resistivity_times_mean_free_path_along_worst_axis_1e-16_ohm_m2": 10.7, "spin_polarisation_of_current_percent": 45}, "ground_state": {"method": "r²SCAN", "program": "dft", "energy_above_hull_meV_per_atom": 45, "magnetic_order": "ferromagnetic"}, "notes_on_the_results": {"notes": ["The plasma frequency is 5.75 eV along a, 5.29 along c and 5.21 along b, with a root mean square of 5.42.", "The resistivity times λ is 7.48 × 10⁻¹⁶ Ω m² along a, 10.4 along b and 10.7 along c, with a harmonic mean of 9.27.", "The mean plasma frequency is 4.62 eV for the majority spin and 2.84 eV for the minority spin, which add in squares. In these sums the two spins have 0.13 and 0.51 states per eV and atom, with root-mean-square velocities of 8.50 and 2.67 × 10⁵ m/s. With one relaxation time, the current's spin polarisation is 45%, in favour of the majority spin.", "The remaining notes are on the crystal's structure and ground state.", "Another structure of this formula, one built by analogy with a form of RhIr₃, in space group Pm-3m, lies 27 meV per atom below the crystal.", "The ground state leaves out spin–orbit coupling, which is strong on Rh, and can change or remove the moments, and with them the order and any gap."]}, "run_times": {"this_property": ["r²SCAN single point with band energies, 7 runs (4 atoms, 4,356 k-points, spin-polarised): from 34 s (bands at 684 k-points) to 48 s (bands at 568 k-points) on 16 vCPUs (Intel Xeon), summing to 4.5 min.", "BoltzTraP2, band interpolation and Boltzmann transport, 3 runs (4 atoms): from 35 s (16 bands, 684 irreducible k-points) to 44 s (15 bands, 1,704 irreducible k-points) on 4 vCPUs (Intel Xeon), summing to 1.9 min.", "Together these used 79 vCPU-minutes."]}}